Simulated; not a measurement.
{"formula": "BaLaCuTeSeS", "space_group": "Pnma", "property": "orbital make-up of the electronic states", "method": {"name": "r²SCAN+rVV10, with Löwdin's projections of the states", "program": "our DFT code", "known_error": "In our tests on 61 crystals, our DFT code and VASP agreed within 0.05 eV on a centre and 1 point on a share nine times in ten, but another choice of orbitals often changes a share by 10 to 60% of itself, and typically moves a centre by 0.1 eV, or by 0.3 for an early metal's d and 0.7 for a metal's p."}, "notes": ["Our DFT code projects the states on free atoms' orbitals, made orthogonal by Löwdin's method, and our own script averages over energy, so counts and shares are approximate.", "A shell's centre is the mean energy of the middle 80% of its filled states, over all its element's atoms, and its marks are the means around their 10% and 90% points. Its count includes its share of the bonds, so a formally empty shell has one too.", "The shares of the highest filled and the lowest empty state are means over any states that are degenerate with them. Those within 0.3 eV can differ, since a flatter band nearby can outweigh that state.", "The rest of the states lies in shells that aren't named, such as most elements' outer s, or in no orbital, as between the atoms. Most metals' empty p shells aren't projected on, so their neighbours' counts and shares take in part of that weight.", "The empty d shell of Ba is projected on for the shares, and not for the counts.", "The d shells of Ba and La are wide enough to take in part of the neighbours' states, so their weight in the filled states can be too high.", "The f shell of La is empty in the free atom, so its count is mixed in from other states, and its weight in the filled states depends much on the projection.", "r²SCAN puts the empty f levels of La too low, so their share of the lowest empty states can be too high.", "These states are calculated without spin–orbit coupling, which would split Ba 5p, Se 4p and Te 5p.", "The remaining notes are on the crystal's structure and ground state.", "r²SCAN+rVV10 puts Cu's and Ag's filled d levels too high, so such a compound's gap is typically 0.6 to 1.1 eV too narrow, and can close."], "caution": "The crystal's structure or ground state is in some doubt; see the notes after the results.", "structure": {"cell": {"a": 11.739, "b": 4.419, "c": 12.451}, "sites": [["Ba", "4c", 0.208, 0.25, 0.0163], ["La", "4c", 0.0135, 0.25, 0.6866], ["Cu", "4c", 0.2452, 0.25, 0.2874], ["Te", "4c", 0.4494, 0.25, 0.3663], ["Se", "4c", 0.1028, 0.25, 0.4359], ["S", "4c", 0.2715, 0.25, 0.706]], "relaxed_in": "r²SCAN+rVV10", "starting_structure": "a calculated one from the Open Quantum Materials Database"}, "values": {"filled_shells": {"Ba 5p": {"electrons_per_atom": 6.0, "centre_eV": -12.99, "lower_mark_eV": -13.5, "upper_mark_eV": -11.8}, "La 5d": {"electrons_per_atom": 1.8, "centre_eV": null, "lower_mark_eV": null, "upper_mark_eV": -1.1}, "La 4f": {"electrons_per_atom": 0.2, "centre_eV": -1.51, "lower_mark_eV": -3.4, "upper_mark_eV": -0.4}, "Cu 3d": {"electrons_per_atom": 9.8, "centre_eV": -1.81, "lower_mark_eV": -3.2, "upper_mark_eV": -0.6}, "Te 5s": {"electrons_per_atom": 1.7, "centre_eV": -10.42, "lower_mark_eV": -11.3, "upper_mark_eV": -9.4}, "Te 5p": {"electrons_per_atom": 4.9, "centre_eV": -2.08, "lower_mark_eV": -3.7, "upper_mark_eV": -0.5}, "Se 4p": {"electrons_per_atom": 4.9, "centre_eV": -2.71, "lower_mark_eV": -4.1, "upper_mark_eV": -0.9}, "S 3p": {"electrons_per_atom": 5.0, "centre_eV": -2.85, "lower_mark_eV": -4.4, "upper_mark_eV": -0.7}}, "shares_within_0.3_eV_of_the_valence_band_top_percent": {"Cu 3d": 36, "S 3p": 22, "Te 5p": 21, "Se 4p": 9, "Ba 5d": 4, "La 5d": 3, "La 4f": 2, "the rest": 3}, "shares_within_0.3_eV_of_the_conduction_band_bottom_percent": {"La 5d": 44, "Ba 5d": 34, "Cu 3d": 3, "La 4f": 3, "Te 5p": 3, "Se 4p": 3, "S 3p": 2, "the rest": 8}, "shares_of_the_highest_filled_state_percent": {"Cu 3d": 33, "Se 4p": 22, "S 3p": 22, "Te 5p": 13, "La 5d": 3, "Ba 5d": 3, "La 4f": 2, "the rest": 2}, "shares_of_the_lowest_empty_state_percent": {"La 5d": 42, "Ba 5d": 37, "Cu 3d": 5, "S 3p": 3, "Se 4p": 2, "Te 5p": 2, "La 4f": 1, "the rest": 8}}, "ground_state": {"method": "r²SCAN+rVV10", "program": "our DFT code", "energy_above_hull_meV_per_atom": 70, "magnetic_order": "none"}, "notes_on_the_results": {"notes": ["Part of La 5d lies far down, among the s bands, which pull its lower mark down to −10.9 eV, and can pull its centre too, which comes out at −3.38 eV, so neither is given as a value.", "Energies are from the valence-band top, and states are counted down to −12 eV, or −17 for Ba 5p, La 5d, Te 5s, Te 5p, Se 4p and S 3p. A shell may have gaps between its marks, so its centre is a mean and needn't be a level. Weight in a distant band can pull a mark far out, and the centre too.", "The highest energy at which Ba 5p holds most of the states is −12.56 eV, with no empty range between that and the next filled states.", "The remaining notes are on the crystal's structure and ground state.", "Started from a learned potential's guess instead, DFT relaxes the crystal into another form, with space group Pnma and 27.81 Å³ per atom, which is 42 meV per atom lower, and which the energy above the hull doesn't count."]}, "run_times": {"this_property": ["Our DFT code, r²SCAN+rVV10 single point with density of states, 2 runs (24 atoms, 54 k-points, 325-point k-mesh for the density of states): 2.2 to 2.3 min each on 16 vCPUs (Intel Xeon).", "Of these, the runs added for the analysis of the shells (methods run: r²SCAN+rVV10) used 35 vCPU-minutes.", "Of these, the runs added for the analysis of the band edges (methods run: r²SCAN+rVV10) used 37 vCPU-minutes.", "A calculation may also rest on runs that weren't added for it."]}}